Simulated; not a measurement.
{"formula": "ZrTiN2", "space_group": "I4_1/amd", "property": "plasma frequency and Fermi velocity", "method": {"name": "r²SCAN", "program": "The DFT code and BoltzTraP2 26.3.1", "known_error": "In our tests on 28 metals, its plasma frequencies missed the measured ones by 13% in the median and were mostly too high, most of all in the magnets Fe and FeSn, at 1.7 and 2.6 times the measured."}, "notes": ["BoltzTraP2 interpolated the bands from 3848 irreducible k-points. The sums over the Fermi surface are at 300 K, without spin–orbit coupling. The plasma frequency is Drude's, unscreened. All electrons are taken to have one mean free path λ, which isn't calculated. Correlations that make electrons heavier are left out."], "caution": "The crystal's structure or ground state is in some doubt; see the notes after the results.", "values": {"plasma_frequency_eV": 7.42, "rms_fermi_velocity_1e5_m_per_s": 7.54, "resistivity_times_mean_free_path_1e-16_ohm_m2": 6.91, "lowest_plasma_frequency_eV": 6.99, "highest_plasma_frequency_eV": 7.63, "resistivity_times_mean_free_path_along_best_axis_1e-16_ohm_m2": 6.51, "resistivity_times_mean_free_path_along_worst_axis_1e-16_ohm_m2": 7.86}, "structure": {"origin_choice": 2, "cell": {"a": 4.443, "c": 8.814}, "sites": [["Zr", "4a", 0, 0.75, 0.125], ["Ti", "4b", 0, 0.25, 0.375], ["N", "8e", 0, 0.25, 0.1305]], "relaxed_in": "r²SCAN", "starting_structure": "a calculated one from the Alexandria database"}, "ground_state": {"method": "r²SCAN", "program": "dft", "energy_above_hull_meV_per_atom": 76, "magnetic_order": "none"}, "notes_on_the_results": {"notes": ["The plasma frequency is 7.63 eV in the ab plane and 6.99 along c, with a root mean square of 7.42. On their own k-mesh, these sums have 0.40 states per eV and atom at the Fermi level.", "The resistivity times λ is 6.51 × 10⁻¹⁶ Ω m² in the ab plane and 7.86 along c, with a harmonic mean of 6.91.", "The remaining notes are on the crystal's structure and ground state.", "Another structure of this formula, one from the Materials Project in space group R-3m, lies 15 meV per atom below the crystal."]}, "run_times": {"this_property": ["r²SCAN single point with band energies (8 atoms, 600 k-points, bands at 89 k-points): 9 s on 4 vCPUs (AMD EPYC).", "r²SCAN single point with band energies, 7 runs (8 atoms, 600 k-points): from 7 s (bands at 320 k-points) to 17 s (bands at 1,924 k-points) on 16 vCPUs (AMD EPYC), summing to 75 s.", "BoltzTraP2, band interpolation and Boltzmann transport, 3 runs (8 atoms, 6 bands): from 17 s (89 irreducible k-points) to 34 s (1,352 irreducible k-points) on 4 vCPUs (AMD EPYC), summing to 68 s.", "BoltzTraP2, band interpolation and Boltzmann transport (8 atoms, 6 bands, 3,848 irreducible k-points): 71 s on 32 vCPUs (AMD EPYC).", "Together these used 63 vCPU-minutes."]}}